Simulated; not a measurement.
{"formula": "Hf6PtAu", "space_group": "Pm-3", "property": "optical response and colour of a metal", "method": {"name": "r²SCAN", "program": "dft", "known_error": "In our tests on 21 metals, its reflectance near 633 nm missed the measured one by 4 percentage points in the median, but by 19 to 28 in copper, TiN and AuAl₂, and in an earlier test by 38 in VN."}, "notes": ["The spectrum is that of independent particles, without local fields or spin–orbit coupling. The free electrons' damping isn't calculated, but taken as 0.1 eV. The transitions between bands are smeared by 0.1 eV, and their lifetimes, which would smooth peaks and dips, are left out.", "A reflectance is a flat surface's at normal incidence, and the colour is that of its mirror reflection in daylight. They and ε are means over polarisations. The film is free-standing and has that mean ε, and the sunlight is AM1.5G. The sphere is far smaller than the wavelength, and a value for a range is a mean over photon energy. The dip is the lowest clear local minimum from 390 to 750 nm, and its place is only rough.", "The lowest plasmon is taken as the first energy at which ε₁ rises through zero with an ε₂ under 2, or under 5 if that zero is sharp. The strongest peak of energy loss can lie far higher. Over 8 eV ε₁ often grazes zero, so the plasmon can be many eV wide, and another zero could have counted. Its energy hasn't been tested against measurement."], "structure": {"cell": {"a": 5.409}, "sites": [["Hf", "6f", 0.2477, 0, 0.5], ["Pt", "1a", 0, 0, 0], ["Au", "1b", 0.5, 0.5, 0.5]], "relaxed_in": "r²SCAN", "starting_structure": "a calculated one from the Alexandria database"}, "values": {"unscreened_plasma_energy_of_free_electrons_eV": 3.73, "lowest_plasmon_eV": 15.94, "interband_onset_eV": null, "reflectance_percent": {"450 nm": 63, "550 nm": 69, "633 nm": 66, "650 nm": 65}, "permittivity_at_633_nm": {"ε1": -7.1, "ε2": 37}, "dip_in_reflectance": {"wavelength_nm": 410, "reflectance_percent": 50}, "interband_ε2": {"0.5 eV": 59, "0.75 eV": 40, "1 eV": 34, "1.25 eV": 35, "1.5 eV": 34, "2 eV": 36, "3 eV": 9.9, "5 eV": 7.1}, "plasmonic_quality_−ε1/ε2_at_633_nm": 0.19, "colour_CIELAB": {"L*": 86, "a*": -4, "b*": 6, "C*": 7}, "sunlight_absorbed_by_an_opaque_piece_percent": 36, "daylight_through_a_10_nm_film_percent": 16, "absorption_of_a_small_sphere_in_water_um2_per_um3": {"400 to 700 nm": 16, "700 to 1350 nm": 3.9}, "mean_interband_ε2_from_800_to_2500_nm": 38}, "ground_state": {"method": "r²SCAN", "program": "dft", "energy_above_hull_meV_per_atom": 64, "magnetic_order": "none"}, "notes_on_the_results": {"notes": ["The mean ε₁ first rises through zero at 0.93 eV, but with an ε₂ of 35 that is too damped to count as a plasmon. The lowest zero that is sharp, or has little loss, is the plasmon at 15.94 eV.", "Up to 8 eV, the mean ε₂ of the transitions between bands has a local peak of 10 at 6.8 eV. It is already over 1 at 0.3 eV, the lowest energy that is looked at, so no onset is given. A clear window, in which it stays under 1 just above the plasmon, is looked for only where the plasmon lies under 5 eV.", "Between 0.5 and 5 eV, a small sphere of it in water absorbs with its most prominent peak at 3.68 eV, where its cross-section for each volume is 58 μm² per μm³ and ε is −1.8 + 6.3i. The sphere's plasmon needs ε₁ near −3.5 and a small ε₂."]}, "run_times": {"this_property": ["r²SCAN single point with independent-particle optics (8 atoms, 432 k-points, 180 bands, k·p interpolation between the k-points): 59 s on 4 vCPUs (Intel Xeon)."]}}